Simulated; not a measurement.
{"formula": "Bi2SnS4", "space_group": "R-3m", "property": "Mössbauer parameters", "of": {"nucleus": "119Sn"}, "method": {"name": "r²SCAN+rVV10", "program": "dft", "known_error": "In our tests its isomer shifts missed 27 measured ones by 0.12 mm/s on average, and its splittings were typically a quarter off, and too large for tin(II)."}, "notes": ["The parameters are for atoms at rest. Velocities are for the γ ray of 23.87 keV. The splitting has the sign of eQVzz, for the excited level's tabulated quadrupole moment Q of −132 mb (Stone, IAEA, INDC(NDS)-0833, 2021).", "The isomer shift is against CaSnO₃ or SnO₂, from the density at the nucleus by a straight line that is fitted to the measured shifts of 27 sites. How well it ranks similar crystals hasn't been tested.", "Spin–orbit coupling is left out, which can move the gradients at and beside Bi and Sn. In our tests it moved some heavy elements' by next to nothing, and Bi's in Bi₂Se₃ by over half.", "The remaining notes are on the crystal's structure and ground state.", "The ground state's two gaps alone don't show whether spin–orbit coupling has inverted the bands.", "Without spin–orbit coupling, the gap in r²SCAN+rVV10 of a compound of Pb, Bi or Po can be far wider than the real one, as it is in PbTe and Bi₂Te₃.", "With spin–orbit coupling a gap in r²SCAN+rVV10 is usually too narrow, unless the bands are inverted, so it needn't be nearer the real one than the gap without."], "caution": "The crystal's structure or ground state is in some doubt; see the notes after the results.", "values": {"sites": {"Sn": {"isomer_shift_mm_per_s": 3.86, "quadrupole_splitting_mm_per_s": 0.02, "Vzz_1e21_V_per_m2": -0.2, "asymmetry": 0, "Vzz_axis": "along c"}}}, "structure": {"cell": {"a": 4.036, "c": 38.141}, "sites": [["Bi", "6c", 0, 0, 0.4269], ["Sn", "3a", 0, 0, 0], ["S", "6c", 0, 0, 0.1305], ["S", "6c", 0, 0, 0.2891]], "relaxed_in": "r²SCAN+rVV10", "starting_structure": "a calculated one, made by putting other elements into a structure from the Materials Project or the Crystallography Open Database and relaxing it with the learned potential PET-OMat"}, "ground_state": {"method": "r²SCAN+rVV10", "program": "dft", "energy_above_hull_meV_per_atom": 48, "magnetic_order": "none"}, "notes_on_the_results": {"notes": ["By Löwdin's projections, Sn's valence shell holds 1.89 s and 1.64 p electrons, of which the p orbital along the axis of Vzz holds 0.56 electrons, and the two across it 0.54 each on average. These counts move charge from anions to cations, so they compare only between sites with like neighbours, and to about 0.03 electron. In our tests an imbalance of under 0.2 electron followed the gradient poorly. In a few test crystals an s electron was worth about +3.6 mm/s of shift, and a p electron −0.4.", "The remaining notes are on the crystal's structure and ground state.", "Another structure of this formula, one built by analogy with a form of PbBi₂S₄, in space group Pnma, lies 27 meV per atom below the crystal."]}, "run_times": {"this_property": ["r²SCAN+rVV10 single point with electric field gradients (7 atoms, 256 k-points): 12 s on 4 vCPUs (AMD EPYC).", "r²SCAN+rVV10 single point (7 atoms, 256 k-points): 15 s on 4 vCPUs (AMD EPYC).", "Together these used 1.8 vCPU-minutes."]}}